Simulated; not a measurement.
{"formula": "Ca2MnPt3Ge4", "space_group": "P-4m2", "property": "magnetocrystalline anisotropy and orbital moments", "method": {"name": "r²SCAN with spin–orbit coupling, in the projected form, by second variation, summed by tetrahedra", "program": "dft", "known_error": "On 20 ferromagnetic metals in our tests, given their measured structures and orders, it had the measured easy direction for 16 and the anisotropy constant within a factor of two for 10, but another order can reverse its sign. r²SCAN has no unique form for spins that can tilt. On 60 random magnets with small cells, in the DFT code but with smearing, older PAW data and coarser k-meshes, the spin–orbit part in its multicollinear form, which we trust less, differed from the projected form's by a median of 21%, and had the other sign for 6. In the projected form, second variation came within 10% of self-consistent runs for 56 of the 58 of those that had both."}, "notes": ["The anisotropy field is 2K/M, the magnetic hardness is √(K/μ₀M²), and the bound on the energy product is for a coercivity as large as that field.", "With so heavy an element, second variation can be a third off a self-consistent result.", "The anisotropy is for 0 K, and includes the dipolar energy. We haven't tested the orbital moments against measurements.", "An element's sites are numbered as they come in the structure.", "The remaining notes are on the crystal's structure and ground state.", "r²SCAN can give a metal moments that are too large, or that the real one lacks, and can choose the wrong order."], "caution": "The crystal's structure or ground state is in some doubt; see the notes after the results.", "values": {"anisotropy_constant_MJ_per_m3": 0.73, "anisotropy_energy_meV_per_magnetic_atom": 0.85, "easy_axis": "c", "direction_is_clear_of_the_k_point_error": true, "anisotropy_field_T": 8.5, "magnetic_hardness_parameter": 4.45, "bound_on_the_energy_product_kJ_per_m3": 9, "spin_magnetisation_T": 0.21, "orbital_moments_μB": {"spins along c": {"Mn": 0.01, "Pt1": 0.025, "Pt2": 0.004, "Ge3": -0.004}, "spins along a": {"Mn": 0.012, "Pt1": 0.014, "Pt2": 0.003, "Ge3": -0.001}}}, "structure": {"cell": {"a": 4.236, "c": 10.479}, "sites": [["Ca", "2g", 0, 0.5, 0.2508], ["Mn", "1a", 0, 0, 0], ["Pt", "1b", 0.5, 0.5, 0], ["Pt", "2g", 0, 0.5, 0.6273], ["Ge", "1c", 0.5, 0.5, 0.5], ["Ge", "1d", 0, 0, 0.5], ["Ge", "2g", 0, 0.5, 0.8646]], "relaxed_in": "r²SCAN", "starting_structure": "a calculated one from the Alexandria database"}, "ground_state": {"method": "r²SCAN", "program": "dft", "energy_above_hull_meV_per_atom": 20, "magnetic_order": "ferromagnetic", "kind_of_order_is_decided_in_this_method": false}, "notes_on_the_results": {"notes": ["Spin–orbit coupling is added to the collinear state by second variation. In r²SCAN the spin moments within atomic spheres are Mn 3.73, Ge3 −0.10 μB.", "The easy axis is c. Spins at right angles to it, along a, cost 0.85 meV per magnetic atom more, so K = 0.73 MJ/m³, to within about 0.27 from the k-points and how they are summed.", "In meV per magnetic atom, the energy along a less that along c is made of +0.82 from spin–orbit coupling in second variation with smearing, +0.07 from removing the smearing and −0.04 from the dipolar fields between the atoms (without a sample's shape). Half the change in each element's spin–orbit energy is Ca +0.01, Mn +0.44, Pt +0.17, Ge −0.08. That splits what two elements cause together equally between them, and would add up to the first part if second order were exact. Here the shares add up to +0.53, which is far from it, so they are at best a rough guide to which element causes the anisotropy.", "Orbital moments are means over a site's atoms, projected on orthogonalised (Löwdin) atomic orbitals, in second variation, and positive where parallel to the atom's spin.", "The dipolar part is summed over the spin density of the run without spin–orbit coupling. It leaves out each atom's field on itself, taking an atom to be all the points that lie nearest to it.", "In its projected form, r²SCAN sees the spin density only along the direction that is being tested, so a tilt of the spins away from that direction has no exchange field.", "The finest k-mesh has 5,400 points. The directions' energies are summed on it by tetrahedra, which have no smearing but converge more slowly with the k-mesh. The density, the spin and orbital moments and the elements' shares have a Gaussian smearing of 0.1 eV. The PAW data and the cutoff, of 627 eV, are the defaults of the DFT code.", "The remaining notes are on the crystal's structure and ground state.", "The magnetic order is undecided, since the lowest states are too close to rank with confidence."]}, "run_times": {"this_property": ["r²SCAN single point (10 atoms, 200 k-points, spin-polarised): 56 s on 4 vCPUs (Intel Xeon).", "NumPy and SciPy, dipolar sum over the spin density: 10 s on 4 vCPUs (Intel Xeon).", "r²SCAN single point with force-theorem magnetic anisotropy, continued from the converged state, 2 runs (10 atoms, 200 k-points, spin-polarised): 8.0 min (1,600-point k-mesh for the non-self-consistent bands) and 14 min (5,400-point k-mesh for the non-self-consistent bands) on 4 vCPUs (Intel Xeon).", "Together these used 93 vCPU-minutes."]}}